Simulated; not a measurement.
{"material": "amorphous La₀.₉Lu₀.₁O₀.₉₁N₀.₃₉ on GaP", "family": "amorphous insulators on silicon, germanium and other cubic channels", "design": {"channel": "GaP", "host": "La", "guest": "Lu", "share": 0.1, "nitrogen": 0.3}, "what": "one periodic stack of amorphous La₀.₉Lu₀.₁O₀.₉₁N₀.₃₉ and GaP(001), with two interfaces", "formula": "Ga48La43Lu5N22O51P40", "method": "A stack is periodic, with two abrupt interfaces on GaP(001), and has no native oxide, interlayer, hydrogen or fixed charge. Both of the channel's faces end in Ga. The insulator has just enough extra anions to take the electrons of the faces' cut bonds. The insulator was melted and quenched between the faces by the learned potential PET-MAD, with every mass set to 25 u, under restraints that keep the channel whole, its back bonds free of anions, the anions apart and the film unpolarised. Then r²SCAN relaxed it for up to about eight steps at one k-point, with the channel's inner planes held, and lined up the two sides by the potentials at their atoms. The insulator's edges are medians over 6 cells of the glass alone, which PET-MAD quenched and r²SCAN relaxed. They are from PBE0 with 1/ε∞ of exact exchange, in one snapshot of PET-MAD's zero-point and 300 K vibrations. The channel's edges are HSE06's at r²SCAN's lattice, with the valence edge raised as spin–orbit coupling raises r²SCAN's. The code is our DFT code, but for the channel's lattice and spin–orbit shift and the glass's ε∞, which are VASP's.", "check_against_measurements": {"summary": "This method failed its check, against internal photoemission from one group on 12 channels and photoemission from seven groups on silicon. Between channels, a change in the insulator's conduction edge over the channel's valence edge was 0.68 eV off (root mean square), where 0.5 was allowed and predicting no change gives 0.70. A change of insulator was 0.69 eV off for electrons, against 0.64, and 0.87 for holes, against 0.92. Without silica, both were about twice as far off as predicting no change. Against internal photoemission, the conduction edges of insulators other than silica lay 0.5 eV too low on silicon, on average, and 0.5 eV too high on germanium. Barriers for holes were 0.7 eV too high on average, and Al₂O₃'s and HfO₂'s on silicon 0.9 to 2.3 eV too high. Nine of the alloy channels weren't compared, SiGe among them. The channel's gap, which the barrier for electrons subtracts, is unchecked, as are the density, the permittivity and the bonds.", "properties": {}}, "caveats": ["The potential feels no long-range field, and it sets where the ions near the interface end up, and so the interface's dipole. Melting eight pairs again in r²SCAN moved their mean barriers by up to 0.7 eV, and the standard errors leave that out.", "A stack has a gap if r²SCAN gives it over 0.3 eV at its one k-point. The others are averaged in, and the mean is unsound if they are the majority.", "By our own rule, a cell is partly crystallised if its cations' strongest Bragg peak is over half a perfect crystal's. Glassy ones have 0.15 to 0.4 of it, and some lie between.", "The hybrid's gaps of these glasses can miss those of real films by about 2 eV either way. Silica's is 9.9 eV against a measured 8.9 (Afanas'ev and Stesmans, 2000)."], "this_stack": {"electron_barrier_ev": 0.583, "hole_barrier_ev": 0.303, "r2scan_gap_at_one_k_point_ev": 1.572}, "mean_of_all_stacks": {"electron_barrier_ev": 0.329, "hole_barrier_ev": 0.557, "percent_with_a_gap": 100.0}, "partly_crystallised": false, "strongest_bragg_peak_of_the_cations": 0.284, "mean_atom_of_the_channel_faces": {"bonds_to_insulator_anions": 1.938, "bonds_to_insulator_cations": 0.0, "bonds_along_the_face": 0.0, "share_with_under_four_bonds": 0.062}, "largest_force_left_ev_angstrom": 0.301, "quench_ps": 13.8, "structure_from_learned_potential": {"lattice_angstrom": [[10.9, 0.0, 0.0], [0.0, 10.9, 0.0], [0.0, 0.0, 34.264]], "sites_fractional": [["Ga", 0.9631, 0.9668, 0.399], ["Ga", 0.2813, 0.2942, 0.3958], ["Ga", 0.0095, 0.52, 0.3998], ["Ga", 0.2273, 0.7337, 0.3968], ["Ga", 0.4549, 0.9793, 0.4014], ["Ga", 0.7896, 0.2881, 0.3989], ["Ga", 0.5175, 0.5175, 0.3952], ["Ga", 0.7362, 0.742, 0.3958], ["P", 0.1286, 0.3873, 0.3584], ["P", 0.3687, 0.1284, 0.3602], ["P", 0.1145, 0.8731, 0.3585], ["P", 0.3753, 0.6295, 0.358], ["P", 0.6316, 0.3742, 0.3594], ["P", 0.8799, 0.1287, 0.3605], ["P", 0.6124, 0.8828, 0.3618], ["P", 0.8746, 0.6298, 0.3572], ["Ga", 0.0065, 0.2517, 0.3189], ["Ga", 0.2441, 0.9999, 0.3187], ["Ga", 0.9979, 0.7496, 0.3169], ["Ga", 0.2531, 0.5041, 0.3174], ["Ga", 0.5031, 0.2498, 0.3189], ["Ga", 0.7485, 0.0047, 0.3198], ["Ga", 0.4998, 0.7533, 0.3183], ["Ga", 0.7527, 0.5013, 0.3182], ["P", 0.125, 0.125, 0.2784], ["P", 0.375, 0.375, 0.2784], ["P", 0.125, 0.625, 0.2784], ["P", 0.375, 0.875, 0.2784], ["P", 0.625, 0.125, 0.2784], ["P", 0.875, 0.375, 0.2784], ["P", 0.625, 0.625, 0.2784], ["P", 0.875, 0.875, 0.2784], ["Ga", 0.0, 0.0, 0.2386], ["Ga", 0.25, 0.25, 0.2386], ["Ga", 0.0, 0.5, 0.2386], ["Ga", 0.25, 0.75, 0.2386], ["Ga", 0.5, 0.0, 0.2386], ["Ga", 0.75, 0.25, 0.2386], ["Ga", 0.5, 0.5, 0.2386], ["Ga", 0.75, 0.75, 0.2386], ["P", 0.125, 0.375, 0.1988], ["P", 0.375, 0.125, 0.1988], ["P", 0.125, 0.875, 0.1988], ["P", 0.375, 0.625, 0.1988], ["P", 0.625, 0.375, 0.1988], ["P", 0.875, 0.125, 0.1988], ["P", 0.625, 0.875, 0.1988], ["P", 0.875, 0.625, 0.1988], ["Ga", 0.0, 0.25, 0.1591], ["Ga", 0.25, 0.0, 0.1591], ["Ga", 0.0, 0.75, 0.1591], ["Ga", 0.25, 0.5, 0.1591], ["Ga", 0.5, 0.25, 0.1591], ["Ga", 0.75, 0.0, 0.1591], ["Ga", 0.5, 0.75, 0.1591], ["Ga", 0.75, 0.5, 0.1591], ["P", 0.125, 0.125, 0.1193], ["P", 0.375, 0.375, 0.1193], ["P", 0.125, 0.625, 0.1193], ["P", 0.375, 0.875, 0.1193], ["P", 0.625, 0.125, 0.1193], ["P", 0.875, 0.375, 0.1193], ["P", 0.625, 0.625, 0.1193], ["P", 0.875, 0.875, 0.1193], ["Ga", 0.0052, 0.9993, 0.0792], ["Ga", 0.2519, 0.2493, 0.0776], ["Ga", 0.0013, 0.4919, 0.0774], ["Ga", 0.2506, 0.7491, 0.0816], ["Ga", 0.5039, 0.0003, 0.0789], ["Ga", 0.7558, 0.2498, 0.0773], ["Ga", 0.5013, 0.4989, 0.0797], ["Ga", 0.7485, 0.7497, 0.0799], ["P", 0.1283, 0.3666, 0.0331], ["P", 0.3776, 0.118, 0.0356], ["P", 0.1386, 0.8777, 0.0421], ["P", 0.3702, 0.6226, 0.0428], ["P", 0.6366, 0.3904, 0.0359], ["P", 0.8914, 0.1261, 0.0349], ["P", 0.6285, 0.875, 0.0382], ["P", 0.8696, 0.6226, 0.0398], ["Ga", 0.0588, 0.1917, 0.9902], ["Ga", 0.2678, 0.9634, 0.9909], ["Ga", 0.0133, 0.7452, 0.0075], ["Ga", 0.2377, 0.5267, 0.9977], ["Ga", 0.5123, 0.2511, 0.0062], ["Ga", 0.7926, 0.9671, 0.0026], ["Ga", 0.4727, 0.7596, 0.003], ["Ga", 0.7311, 0.5524, 0.9906], ["O", 0.6054, 0.2424, 0.851], ["O", 0.6039, 0.8713, 0.5078], ["O", 0.6305, 0.1284, 0.5216], ["La", 0.4489, 0.3272, 0.6486], ["La", 0.5585, 0.0428, 0.6541], ["La", 0.8259, 0.5993, 0.6448], ["N", 0.1242, 0.6303, 0.4289], ["N", 0.312, 0.482, 0.9493], ["La", 0.7822, 0.3167, 0.8208], ["N", 0.8893, 0.4117, 0.4254], ["N", 0.1123, 0.6417, 0.9764], ["O", 0.9218, 0.905, 0.7106], ["La", 0.2049, 0.3041, 0.5564], ["La", 0.9997, 0.423, 0.7474], ["N", 0.7737, 0.1132, 0.64], ["N", 0.0861, 0.9454, 0.6161], ["O", 0.829, 0.8155, 0.8893], ["La", 0.6427, 0.8276, 0.9291], ["La", 0.4969, 0.6218, 0.8258], ["N", 0.3775, 0.8484, 0.9655], ["O", 0.5897, 0.2367, 0.6923], ["Lu", 0.4248, 0.3077, 0.834], ["O", 0.5847, 0.9832, 0.8845], ["N", 0.7742, 0.5054, 0.9399], ["La", 0.0102, 0.7686, 0.4714], ["O", 0.4216, 0.0706, 0.8014], ["O", 0.5895, 0.6561, 0.9754], ["La", 0.9553, 0.0672, 0.7559], ["La", 0.7992, 0.2848, 0.6774], ["La", 0.533, 0.4628, 0.5503], ["O", 0.8756, 0.0996, 0.8778], ["O", 0.3312, 0.858, 0.4238], ["N", 0.4591, 0.4283, 0.7819], ["La", 0.3403, 0.5621, 0.7358], ["N", 0.6266, 0.629, 0.4257], ["O", 0.9107, 0.1352, 0.5144], ["La", 0.549, 0.2658, 0.4712], ["La", 0.8815, 0.9283, 0.6414], ["La", 0.7088, 0.797, 0.5629], ["N", 0.1568, 0.0712, 0.9645], ["O", 0.9051, 0.8524, 0.9792], ["O", 0.7219, 0.528, 0.8155], ["La", 0.385, 0.8808, 0.7569], ["La", 0.4987, 0.7139, 0.6395], ["La", 0.2012, 0.5403, 0.6424], ["N", 0.248, 0.7911, 0.7102], ["N", 0.3884, 0.3379, 0.5126], ["N", 0.2791, 0.203, 0.8717], ["O", 0.2037, 0.2446, 0.4419], ["Lu", 0.038, 0.0231, 0.5555], ["N", 0.5419, 0.9128, 0.595], ["O", 0.7529, 0.1887, 0.4431], ["O", 0.9891, 0.2475, 0.7994], ["La", 0.3663, 0.9943, 0.8604], ["La", 0.7036, 0.8413, 0.731], ["O", 0.0355, 0.1996, 0.5851], ["O", 0.7422, 0.0158, 0.9528], ["La", 0.468, 0.023, 0.547], ["O", 0.0273, 0.688, 0.6504], ["O", 0.0731, 0.3943, 0.506], ["O", 0.7083, 0.7879, 0.6607], ["O", 0.8939, 0.6884, 0.5827], ["La", 0.6534, 0.5074, 0.7472], ["La", 0.2847, 0.2555, 0.9372], ["O", 0.5672, 0.2838, 0.5943], ["La", 0.7725, 0.1986, 0.5762], ["La", 0.0524, 0.2317, 0.8633], ["La", 0.5257, 0.4916, 0.9288], ["La", 0.7633, 0.0184, 0.4837], ["O", 0.9929, 0.2295, 0.7036], ["O", 0.0526, 0.2772, 0.9393], ["O", 0.87, 0.639, 0.4968], ["O", 0.4046, 0.3995, 0.4209], ["O", 0.4685, 0.0449, 0.4517], ["O", 0.2234, 0.0852, 0.5284], ["La", 0.1094, 0.7529, 0.8316], ["La", 0.9948, 0.4803, 0.9405], ["O", 0.1601, 0.8829, 0.8903], ["La", 0.2443, 0.049, 0.464], ["O", 0.3287, 0.7938, 0.8252], ["O", 0.0346, 0.0045, 0.4474], ["O", 0.6163, 0.6223, 0.5939], ["La", 0.1264, 0.1757, 0.6468], ["N", 0.2467, 0.3328, 0.6232], ["N", 0.7544, 0.0302, 0.7744], ["O", 0.9149, 0.3945, 0.8704], ["O", 0.6014, 0.6654, 0.8864], ["O", 0.0837, 0.8388, 0.5297], ["O", 0.7591, 0.3164, 0.7539], ["O", 0.4104, 0.612, 0.4998], ["O", 0.8398, 0.4028, 0.6127], ["La", 0.9269, 0.4977, 0.5514], ["O", 0.0809, 0.614, 0.7801], ["O", 0.4361, 0.4638, 0.8694], ["N", 0.5355, 0.708, 0.7591], ["O", 0.152, 0.4987, 0.7082], ["O", 0.3277, 0.0699, 0.6538], ["La", 0.8166, 0.5984, 0.8741], ["O", 0.842, 0.9664, 0.5677], ["La", 0.0421, 0.72, 0.7196], ["La", 0.9864, 0.2529, 0.4644], ["La", 0.7857, 0.9517, 0.8366], ["Lu", 0.2413, 0.8915, 0.653], ["O", 0.9813, 0.9104, 0.8082], ["La", 0.6727, 0.1623, 0.9111], ["La", 0.9879, 0.9512, 0.9234], ["O", 0.054, 0.6268, 0.8889], ["O", 0.516, 0.2574, 0.9521], ["Lu", 0.7626, 0.5247, 0.4621], ["O", 0.8455, 0.8547, 0.4244], ["O", 0.2837, 0.7388, 0.6169], ["O", 0.117, 0.5473, 0.575], ["La", 0.2695, 0.4731, 0.4746], ["La", 0.5798, 0.1525, 0.7568], ["N", 0.5446, 0.9709, 0.7182], ["La", 0.2381, 0.6986, 0.9257], ["La", 0.491, 0.7568, 0.465], ["N", 0.6831, 0.4144, 0.506], ["N", 0.4234, 0.5301, 0.6725], ["Lu", 0.0891, 0.746, 0.5865], ["N", 0.8495, 0.547, 0.7125]]}, "structure_after_r2scan": {"lattice_angstrom": [[10.9, 0.0, 0.0], [0.0, 10.9, 0.0], [0.0, 0.0, 34.264]], "sites_fractional": [["Ga", 0.9653, 0.962, 0.3988], ["Ga", 0.282, 0.2877, 0.3955], ["Ga", 0.0108, 0.5115, 0.4006], ["Ga", 0.2282, 0.7272, 0.397], ["Ga", 0.4537, 0.9694, 0.4013], ["Ga", 0.787, 0.28, 0.3979], ["Ga", 0.5152, 0.513, 0.3948], ["Ga", 0.7337, 0.7385, 0.3961], ["P", 0.1298, 0.3831, 0.3579], ["P", 0.3701, 0.1233, 0.36], ["P", 0.1153, 0.8679, 0.3582], ["P", 0.3742, 0.6254, 0.3572], ["P", 0.631, 0.3715, 0.3587], ["P", 0.8801, 0.1238, 0.3599], ["P", 0.6123, 0.8789, 0.3612], ["P", 0.8753, 0.626, 0.358], ["Ga", 0.0055, 0.2496, 0.319], ["Ga", 0.2431, 0.9983, 0.319], ["Ga", 0.996, 0.7471, 0.3171], ["Ga", 0.2514, 0.5017, 0.317], ["Ga", 0.5016, 0.2471, 0.319], ["Ga", 0.7471, 0.0024, 0.3199], ["Ga", 0.4986, 0.7512, 0.3182], ["Ga", 0.7522, 0.5002, 0.3184], ["P", 0.125, 0.125, 0.2784], ["P", 0.375, 0.375, 0.2784], ["P", 0.125, 0.625, 0.2784], ["P", 0.375, 0.875, 0.2784], ["P", 0.625, 0.125, 0.2784], ["P", 0.875, 0.375, 0.2784], ["P", 0.625, 0.625, 0.2784], ["P", 0.875, 0.875, 0.2784], ["Ga", 0.0, 0.0, 0.2386], ["Ga", 0.25, 0.25, 0.2386], ["Ga", 0.0, 0.5, 0.2386], ["Ga", 0.25, 0.75, 0.2386], ["Ga", 0.5, 0.0, 0.2386], ["Ga", 0.75, 0.25, 0.2386], ["Ga", 0.5, 0.5, 0.2386], ["Ga", 0.75, 0.75, 0.2386], ["P", 0.125, 0.375, 0.1988], ["P", 0.375, 0.125, 0.1988], ["P", 0.125, 0.875, 0.1988], ["P", 0.375, 0.625, 0.1988], ["P", 0.625, 0.375, 0.1988], ["P", 0.875, 0.125, 0.1988], ["P", 0.625, 0.875, 0.1988], ["P", 0.875, 0.625, 0.1988], ["Ga", 0.0, 0.25, 0.1591], ["Ga", 0.25, 0.0, 0.1591], ["Ga", 0.0, 0.75, 0.1591], ["Ga", 0.25, 0.5, 0.1591], ["Ga", 0.5, 0.25, 0.1591], ["Ga", 0.75, 0.0, 0.1591], ["Ga", 0.5, 0.75, 0.1591], ["Ga", 0.75, 0.5, 0.1591], ["P", 0.125, 0.125, 0.1193], ["P", 0.375, 0.375, 0.1193], ["P", 0.125, 0.625, 0.1193], ["P", 0.375, 0.875, 0.1193], ["P", 0.625, 0.125, 0.1193], ["P", 0.875, 0.375, 0.1193], ["P", 0.625, 0.625, 0.1193], ["P", 0.875, 0.875, 0.1193], ["Ga", 0.0037, 0.0006, 0.0789], ["Ga", 0.2515, 0.2493, 0.0776], ["Ga", 0.0006, 0.4917, 0.0771], ["Ga", 0.2491, 0.7495, 0.0816], ["Ga", 0.5035, 0.001, 0.0792], ["Ga", 0.7549, 0.2507, 0.0769], ["Ga", 0.4998, 0.4996, 0.0796], ["Ga", 0.7473, 0.7504, 0.0802], ["P", 0.1265, 0.3655, 0.0339], ["P", 0.375, 0.116, 0.0367], ["P", 0.1357, 0.8776, 0.0423], ["P", 0.3651, 0.6202, 0.043], ["P", 0.635, 0.3915, 0.0361], ["P", 0.8882, 0.1262, 0.0349], ["P", 0.6251, 0.874, 0.0393], ["P", 0.868, 0.624, 0.0404], ["Ga", 0.0551, 0.1937, 0.9905], ["Ga", 0.265, 0.9653, 0.9918], ["Ga", 0.0094, 0.7461, 0.0072], ["Ga", 0.2312, 0.525, 0.997], ["Ga", 0.5084, 0.2512, 0.0071], ["Ga", 0.7863, 0.9675, 0.0027], ["Ga", 0.4678, 0.7603, 0.0045], ["Ga", 0.7288, 0.556, 0.9913], ["O", 0.6037, 0.205, 0.8439], ["O", 0.6342, 0.8302, 0.5033], ["O", 0.6188, 0.113, 0.5222], ["La", 0.4182, 0.2933, 0.653], ["La", 0.5652, 0.025, 0.6557], ["La", 0.8048, 0.5909, 0.6419], ["N", 0.1294, 0.6196, 0.429], ["N", 0.306, 0.4803, 0.949], ["La", 0.7703, 0.3183, 0.8221], ["N", 0.8892, 0.4005, 0.4239], ["N", 0.1067, 0.6402, 0.9765], ["O", 0.9169, 0.8995, 0.7115], ["La", 0.1783, 0.3054, 0.5582], ["La", 0.9735, 0.4264, 0.7478], ["N", 0.7728, 0.1023, 0.6414], ["N", 0.0885, 0.9346, 0.6144], ["O", 0.8196, 0.8156, 0.8885], ["La", 0.6341, 0.8245, 0.9298], ["La", 0.4855, 0.6025, 0.8261], ["N", 0.3721, 0.8474, 0.967], ["O", 0.5787, 0.2261, 0.6949], ["Lu", 0.4203, 0.284, 0.833], ["O", 0.5634, 0.9776, 0.8882], ["N", 0.7692, 0.5143, 0.9401], ["La", 0.0082, 0.761, 0.4701], ["O", 0.4052, 0.0573, 0.8006], ["O", 0.5861, 0.6576, 0.9778], ["La", 0.9432, 0.0662, 0.7563], ["La", 0.7839, 0.28, 0.6784], ["La", 0.5204, 0.4589, 0.5494], ["O", 0.866, 0.1062, 0.8806], ["O", 0.3332, 0.8498, 0.4237], ["N", 0.4394, 0.4123, 0.783], ["La", 0.328, 0.545, 0.7366], ["N", 0.6226, 0.6248, 0.4245], ["O", 0.9049, 0.1142, 0.5119], ["La", 0.5465, 0.2549, 0.4717], ["La", 0.883, 0.9171, 0.642], ["La", 0.6792, 0.8046, 0.569], ["N", 0.1528, 0.0718, 0.9657], ["O", 0.9012, 0.8561, 0.98], ["O", 0.7054, 0.5244, 0.8157], ["La", 0.3772, 0.8654, 0.7555], ["La", 0.4757, 0.6931, 0.6433], ["La", 0.1824, 0.5273, 0.6435], ["N", 0.2486, 0.7919, 0.7033], ["N", 0.3835, 0.3201, 0.5148], ["N", 0.2698, 0.1943, 0.8716], ["O", 0.2036, 0.2395, 0.4414], ["Lu", 0.0323, 0.0102, 0.5544], ["N", 0.4939, 0.9081, 0.6], ["O", 0.7454, 0.1851, 0.4422], ["O", 0.9768, 0.2511, 0.7996], ["La", 0.3505, 0.9818, 0.8601], ["La", 0.6982, 0.8261, 0.7318], ["O", 0.0147, 0.1883, 0.5845], ["O", 0.7315, 0.015, 0.9536], ["La", 0.4414, 0.0738, 0.5595], ["O", 0.0043, 0.6807, 0.6485], ["O", 0.0612, 0.3826, 0.5043], ["O", 0.6972, 0.7929, 0.6582], ["O", 0.8737, 0.6814, 0.5794], ["La", 0.6283, 0.4869, 0.7441], ["La", 0.28, 0.2546, 0.936], ["O", 0.5307, 0.2209, 0.5978], ["La", 0.7744, 0.1801, 0.5768], ["La", 0.0437, 0.232, 0.8621], ["La", 0.5214, 0.4904, 0.931], ["La", 0.748, 0.0044, 0.4822], ["O", 0.9791, 0.2298, 0.7048], ["O", 0.0474, 0.2773, 0.9403], ["O", 0.8766, 0.6191, 0.4906], ["O", 0.4045, 0.3929, 0.421], ["O", 0.4737, 0.0332, 0.4512], ["O", 0.211, 0.0824, 0.5294], ["La", 0.0918, 0.7542, 0.8318], ["La", 0.9886, 0.4812, 0.9383], ["O", 0.1535, 0.884, 0.8917], ["La", 0.2489, 0.0463, 0.466], ["O", 0.3116, 0.7795, 0.8252], ["O", 0.0445, 0.9989, 0.4455], ["O", 0.5977, 0.6145, 0.5958], ["La", 0.1044, 0.1639, 0.6476], ["N", 0.2225, 0.3223, 0.6242], ["N", 0.747, 0.0122, 0.7738], ["O", 0.9092, 0.4012, 0.8709], ["O", 0.5843, 0.6621, 0.887], ["O", 0.0742, 0.8256, 0.5291], ["O", 0.7488, 0.3041, 0.7563], ["O", 0.4084, 0.5921, 0.502], ["O", 0.8107, 0.3917, 0.6092], ["La", 0.9026, 0.492, 0.5485], ["O", 0.0395, 0.6285, 0.7792], ["O", 0.4588, 0.4289, 0.8712], ["N", 0.5213, 0.6883, 0.7591], ["O", 0.1326, 0.5022, 0.7106], ["O", 0.3132, 0.0827, 0.6553], ["La", 0.8026, 0.6006, 0.8735], ["O", 0.8325, 0.9593, 0.5702], ["La", 0.0473, 0.7246, 0.7158], ["La", 0.9817, 0.2368, 0.4635], ["La", 0.7761, 0.9596, 0.8379], ["Lu", 0.2575, 0.8908, 0.6448], ["O", 0.9783, 0.9304, 0.8132], ["La", 0.6558, 0.1555, 0.9106], ["La", 0.9818, 0.957, 0.9237], ["O", 0.0495, 0.6303, 0.889], ["O", 0.5097, 0.2576, 0.9535], ["Lu", 0.7576, 0.5126, 0.4593], ["O", 0.8449, 0.8532, 0.4237], ["O", 0.2676, 0.7117, 0.6152], ["O", 0.0957, 0.5308, 0.5754], ["La", 0.2637, 0.4561, 0.4749], ["La", 0.5734, 0.1347, 0.7589], ["N", 0.5391, 0.9529, 0.7204], ["La", 0.2316, 0.7029, 0.9261], ["La", 0.4876, 0.7435, 0.4678], ["N", 0.6751, 0.4122, 0.5062], ["N", 0.4053, 0.5079, 0.6748], ["Lu", 0.0762, 0.7312, 0.5859], ["N", 0.8152, 0.5175, 0.7072]]}, "definitions": "The barrier for holes is the channel's valence edge less the insulator's, and that for electrons is the insulator's conduction edge less the channel's. By our own rule, the glass's valence edge passes over one filled level for every 20 anions, which in oxides usually puts it 0.2 to 0.7 eV under the highest, and with nitrogen can put it further. Its conduction edge passes over up to as many empty levels that are spread over fewer than ten atoms.", "run_times": ["r²SCAN and HSE06 on the channel's crystal in our DFT code (8 atoms): 15 s on 16 vCPUs (AMD EPYC).", "melt, quench and vibrations of the glass with PET-MAD, 6 runs (92 atoms): 1,698 to 2,398 s each on 4 vCPUs (AMD EPYC).", "r²SCAN relaxation of the glass in our DFT code, 6 runs (92 atoms): 297 to 1,045 s each on 16 vCPUs (AMD EPYC).", "levels of the glass in our DFT code, once with HSE06 and twice with dielectric-dependent PBE0, 6 runs (92 atoms): 598 to 1,269 s each on 16 vCPUs (AMD EPYC, Intel Xeon).", "melt and quench of the insulator on the channel with PET-MAD, 10 runs (209 atoms): 446 to 1,494 s each on 16 vCPUs (AMD EPYC, Intel Xeon).", "r²SCAN relaxation of the stack in our DFT code, 10 runs (209 atoms): 234 to 808 s each on 16 vCPUs (AMD EPYC, Intel Xeon)."]}